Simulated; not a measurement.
{"formula": "La2Pd4CuAl3", "space_group": "P-4m2", "property": "relaxed structure and formation energy", "method": {"name": "r²SCAN", "program": "dft", "known_error": "On alloys and other crystals with few anions or none in our tests, it missed measured formation enthalpies by 0.05 eV per atom and volumes by 1.5% on average. Its competing phases and elements may have used any of our builds. Put on one zero, their energies agreed within 0.13 meV per atom in nine of ten, but about one magnetic run in fifty ended in another state."}, "notes": ["A learned potential took the relaxation's first steps, and DFT finished it. No distortion of lower symmetry was looked for, except any that an order of spins or orbitals brings, so the crystal may be unstable against one.", "The hull is built from a list of measured and predicted phases of these elements, in the same method. Most of those were relaxed by a learned potential and then loosely by DFT, which in a few left the potential's cell as it was.", "In our tests the cohesive energies of 22 transition metals missed by 0.4 eV per atom on average, and a compound carries its elements' errors in proportion.", "The states at the Fermi level are averaged over about 0.1 eV.", "A label such as Pd1 counts that element's sites, in the structure's order.", "The formation energy is relative to double hcp La, fcc Pd (ferromagnetic in r²SCAN, unlike the real metal; the moments lower that metal by about 10 meV per Pd atom), fcc Cu and fcc Al.", "Our list of phases has no other structure of this formula, so none was compared."], "structure": {"cell": {"a": 4.359, "c": 10.226}, "sites": [["La", "2g", 0, 0.5, 0.255], ["Pd", "1a", 0, 0, 0], ["Pd", "1b", 0.5, 0.5, 0], ["Pd", "2g", 0, 0.5, 0.633], ["Cu", "1c", 0.5, 0.5, 0.5], ["Al", "1d", 0, 0, 0.5], ["Al", "2g", 0, 0.5, 0.8801]], "relaxed_in": "r²SCAN", "before_relaxation": {"source": "a calculated one from the Alexandria database", "space_group": "P-4m2", "cell": {"a": 4.366, "c": 10.35}, "sites": [["La", "2g", 0, 0.5, 0.255], ["Pd", "1a", 0, 0, 0], ["Pd", "1b", 0.5, 0.5, 0], ["Pd", "2g", 0, 0.5, 0.6343], ["Cu", "1c", 0.5, 0.5, 0.5], ["Al", "1d", 0, 0, 0.5], ["Al", "2g", 0, 0.5, 0.878]]}}, "values": {"formation_energy_eV_per_atom": -0.777, "energy_above_hull_meV_per_atom": 36, "cohesive_energy_eV_per_atom": 4.67, "band_gap_eV": 0.0, "states_at_fermi_level_per_eV_per_atom": 0.59, "unenhanced_sommerfeld_coefficient_mJ_per_K2_per_mol_of_atoms": 1.39, "density_g_per_cm3": 7.25, "volume_Å3_per_atom": 19.43, "magnetic_order": "none", "dimensions_of_bonding": 3, "is_polar": false, "nearest_neighbours_Å": {"Pd–Al": 2.5, "Pd–Cu": 2.57, "La–Pd": 3.29}, "neighbours": {"La": "8 Pd (4 at 3.29 and 4 at 3.40 Å), 2 Cu at 3.32 Å and 6 Al (2 at 3.32 and 4 at 3.38 Å)", "Pd1 and Pd2": "4 Al at 2.50 Å, 4 Pd at 3.08 Å and 4 La at 3.40 Å [distorted cuboctahedron]", "Pd3": "3 Al (1 at 2.53 and 2 at 2.57 Å), 2 Cu at 2.57 Å and 4 La at 3.29 Å", "Cu": "4 Pd at 2.57 Å, 4 Al at 3.08 Å and 4 La at 3.32 Å [distorted cuboctahedron]", "Al1": "4 Pd at 2.57 Å, 4 Cu at 3.08 Å and 4 La at 3.32 Å [distorted cuboctahedron]", "Al2": "5 Pd (4 at 2.50 and 1 at 2.53 Å) and 4 La at 3.38 Å"}, "shortest_distances_of_other_pairs_Å": {"Al–Al": 3.94}, "lowest_mixture_of_other_formulas": [{"formula": "LaPd2Al", "space_group": "Pnma", "share_of_atoms": 0.37, "formation_energy_eV_per_atom": -0.905, "structure_is_by_analogy": true}, {"formula": "LaPd3Al2", "space_group": "Pnma", "share_of_atoms": 0.311, "formation_energy_eV_per_atom": -0.915, "structure_is_from": "OQMD"}, {"formula": "La3Pd4Al4", "space_group": "Immm", "share_of_atoms": 0.163, "formation_energy_eV_per_atom": -0.875, "structure_is_from": "Alexandria"}, {"formula": "LaCu9Al4", "space_group": "I4/mcm", "share_of_atoms": 0.156, "formation_energy_eV_per_atom": -0.324, "structure_is_by_analogy": true}], "energy_above_that_mixture_meV_per_atom": 36}, "notes_on_the_results": {"notes": ["No lower state came from starting with parallel or opposed spins."]}, "run_times": {"relaxation_and_ground_state": ["The learned potential PET-MAD, first guess at the structure, which DFT may not use (10 atoms): 9 s on 4 vCPUs (Intel Xeon).", "r²SCAN single point, 8 runs (10 atoms): from 14 s (192 k-points, light settings) to 51 s (192 k-points, spin-polarised, light settings) on 4 vCPUs (AMD EPYC), summing to 3.4 min.", "r²SCAN single point, 4 runs (20 atoms, spin-polarised, light settings): from 16 s (98 k-points) to 30 s (96 k-points) on 16 vCPUs (AMD EPYC), summing to 92 s.", "r²SCAN relaxation (10 atoms, 196 k-points, 7 steps): 37 s on 4 vCPUs (AMD EPYC).", "r²SCAN relaxation (10 atoms, 432 k-points, 5 steps): 16 s on 16 vCPUs (AMD EPYC).", "r²SCAN single point with band energies (10 atoms, 256 k-points, bands at 115 k-points): 15 s on 16 vCPUs (AMD EPYC).", "Together these used 50 vCPU-minutes."]}}